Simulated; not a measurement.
{"material": "β-Al₀.₅In₀.₂₅Ga₁.₂₅O₃/β-Al₁.₂₅In₀.₂₅Ga₀.₅O₃ on β-Al₀.₅In₀.₂₅Ga₁.₂₅O₃(010)", "family": "junctions of β-Ga₂O₃'s alloys", "design": {"substrate": "beta-Al0.5In0.25Ga1.25O3", "face": "010", "first": "beta-Al0.5In0.25Ga1.25O3", "second": "beta-Al1.25In0.25Ga0.5O3"}, "junction": "β-Al₀.₅In₀.₂₅Ga₁.₂₅O₃/β-Al₁.₂₅In₀.₂₅Ga₀.₅O₃ on β-Al₀.₅In₀.₂₅Ga₁.₂₅O₃(010)", "structure": "β-gallia", "substrate": "β-Al₀.₅In₀.₂₅Ga₁.₂₅O₃", "face": "(010)", "method": {"program": "dft", "version": "0.2.0 for most permittivities and relaxations of superlattices", "settings": "PAW at 520 eV. Each layer is relaxed in r²SCAN as a strained bulk crystal. Its band edges are those of a dielectric-dependent hybrid, which is PBE0 with its share of exact exchange set once to the inverse of the layer's electronic permittivity in r²SCAN. r²SCAN adds the shifts from a finer k-mesh and from spin–orbit coupling. The potentials at the atoms of an r²SCAN superlattice line up the two layers, whose middles are held while the interfaces relax, and the barriers are the mean of its two interfaces'."}, "check_against_measurements": {"summary": "The barrier for electrons was compared with 10 measured junctions of β-(Al,Ga)₂O₃ on β-Ga₂O₃ (Bhuiyan et al., 2020, 2021 and 2023; Wakabayashi et al., 2018), each a valence offset from photoemission plus measured gaps, with up to 52% Al, which was rounded to eighths. Its mean error was 0.07 eV in a value and 0.12 eV in a change between two junctions, but nine of the ten come from one laboratory and are uncertain by 0.15 to 0.2 eV, and four are on (100), which isn't offered here since its calculated value depends by up to 0.2 eV on where the alloy's cell is cut. The barrier for holes, on which the type of alignment rests, failed its check, and the face's effect, alloys with In or more Al, other substrates and the gaps are unchecked.", "properties": {"barrier for electrons": {"bar": "met", "least_change_taken_as_resolved": "0.2 eV"}}, "failed": {"barrier for holes": "an error in a change of 0.133 eV, against a bar of 0.06 and 0.125 for predicting no change"}}, "warnings": "An alloy is one small ordered cell, the interfaces are undoped, and the atoms don't vibrate. Whether a layer could be grown, or would relax its strain, separate or take another structure, is untested.", "definitions": "The barrier for electrons is the second layer's conduction edge less the first's, and that for holes is the first's valence edge less the second's. Of the four methods, the last is the result, and the only one that the check against measurements speaks of. The substrate only sets the lattice in the plane. Strain is positive under tension, against a lattice that in an alloy is interpolated linearly between calculated ones.", "barriers_from_the_first_layer_into_the_second_eV": {"r²SCAN": {"electrons": 0.472, "holes": 0.024}, "HSE06": {"electrons": 0.43, "holes": 0.055}, "dielectric-dependent hybrid": {"electrons": 0.514, "holes": 0.222}, "that hybrid with spin–orbit coupling": {"electrons": 0.514, "holes": 0.221}}, "calculated_alignment": "straddling (type I)", "layers": [{"material": "β-Al₀.₅In₀.₂₅Ga₁.₂₅O₃", "is_an_ordered_model_of_an_alloy": true, "strains_along_the_cell_vectors_in_the_plane_percent": [0.0, 0.0], "principal_strains_in_the_plane_percent": [0.0, 0.0], "strain_along_the_growth_percent": -0.26, "mean_bonds_A": {"In–O": 2.133, "Ga–O": 1.997, "Al–O": 1.956, "Ga–O in tetrahedra": 1.845}, "electronic_permittivity_r2scan": 3.59, "share_of_exact_exchange": 0.278, "orbitals_of_the_edges_r2scan": {"valence": {"O 2p": 0.983, "Ga 3d": 0.01}, "conduction": {"O 2s": 0.294, "O 2p": 0.065, "In 5s": 0.135, "Ga 4s": 0.416, "Ga 4p": 0.007, "Al 3s": 0.076}}, "gap_eV": {"r²SCAN": 3.026, "HSE06": 4.128, "dielectric-dependent hybrid": 5.133, "that hybrid with spin–orbit coupling": 5.135}, "structure_before_relaxing_A": {"symbols": ["O", "O", "O", "O", "O", "O", "O", "O", "O", "O", "O", "O", "In", "Ga", "Al", "Al", "Ga", "Ga", "Ga", "Ga"], "cell": [[5.814, 0.0, 0.0], [-2.852713, 11.989287, 0.0], [0.0, 0.0, 3.054]], "positions": [[0.168842, 1.978232, 0.0], [2.779763, 2.074147, 0.0], [0.079252, 5.946686, 0.0], [2.882035, 6.042601, 0.0], [0.181524, 9.91514, 0.0], [2.792444, 10.011055, 0.0], [4.308391, 0.047957, 1.527], [1.607881, 3.920497, 1.527], [4.218801, 4.016411, 1.527], [-1.257514, 7.972876, 1.527], [1.353406, 8.06879, 1.527], [-1.347104, 11.94133, 1.527], [3.018482, 4.076358, 0.0], [-0.057195, 7.912929, 0.0], [1.369162, 1.918286, 1.527], [1.592125, 10.071001, 1.527], [4.365386, 1.079036, 0.0], [-1.404099, 10.910251, 0.0], [0.022258, 4.915608, 1.527], [2.939029, 7.073679, 1.527]]}, "structure_after_relaxing_A": {"symbols": ["O", "O", "O", "O", "O", "O", "O", "O", "O", "O", "O", "O", "In", "Ga", "Al", "Al", "Ga", "Ga", "Ga", "Ga"], "cell": [[5.814, 0.0, 0.0], [-2.852713, 11.989287, 0.0], [0.0, 0.0, 3.045912]], "positions": [[0.172324, 1.80546, 0.0], [2.689821, 1.903911, 0.0], [0.147799, 6.020946, 0.0], [2.925461, 6.211402, 0.0], [0.210551, 9.965958, 0.0], [2.737432, 10.048423, 0.0], [4.296041, -0.041287, 1.522956], [1.470456, 3.772472, 1.522956], [4.379164, 3.9762, 1.522956], [-1.200866, 8.04563, 1.522956], [1.384068, 8.200569, 1.522956], [-1.391651, 11.920697, 1.522956], [2.981441, 4.074478, 0.0], [-0.000497, 7.982445, 0.0], [1.304822, 1.783593, 1.522956], [1.573304, 10.115586, 1.522956], [4.331467, 0.992159, 0.0], [-1.431858, 10.891404, 0.0], [0.059233, 4.983225, 1.522956], [2.974358, 7.239599, 1.522956]]}}, {"material": "β-Al₁.₂₅In₀.₂₅Ga₀.₅O₃", "is_an_ordered_model_of_an_alloy": true, "strains_along_the_cell_vectors_in_the_plane_percent": [1.24, 1.37], "principal_strains_in_the_plane_percent": [1.22, 1.43], "strain_along_the_growth_percent": -0.81, "mean_bonds_A": {"In–O": 2.138, "Al–O": 1.959, "Al–O in tetrahedra": 1.79, "Ga–O in tetrahedra": 1.844}, "electronic_permittivity_r2scan": 3.32, "share_of_exact_exchange": 0.301, "orbitals_of_the_edges_r2scan": {"valence": {"O 2p": 0.978, "Al 3p": 0.012}, "conduction": {"O 2s": 0.273, "O 2p": 0.115, "In 5s": 0.187, "In 5p": 0.006, "Al 3s": 0.153, "Al 3p": 0.016, "Ga 4s": 0.246}}, "gap_eV": {"r²SCAN": 3.521, "HSE06": 4.613, "dielectric-dependent hybrid": 5.87, "that hybrid with spin–orbit coupling": 5.87}, "structure_before_relaxing_A": {"symbols": ["O", "O", "O", "O", "O", "O", "O", "O", "O", "O", "O", "O", "In", "Al", "Al", "Al", "Al", "Al", "Ga", "Ga"], "cell": [[5.814, 0.0, 0.0], [-2.852713, 11.989287, 0.0], [0.0, 0.0, 2.981383]], "positions": [[0.168842, 1.978232, 0.0], [2.779763, 2.074147, 0.0], [0.079252, 5.946686, 0.0], [2.882035, 6.042601, 0.0], [0.181524, 9.91514, 0.0], [2.792444, 10.011055, 0.0], [4.308391, 0.047957, 1.490691], [1.607881, 3.920497, 1.490691], [4.218801, 4.016411, 1.490691], [-1.257514, 7.972876, 1.490691], [1.353406, 8.06879, 1.490691], [-1.347104, 11.94133, 1.490691], [3.018482, 4.076358, 0.0], [-0.057195, 7.912929, 0.0], [1.369162, 1.918286, 1.490691], [1.592125, 10.071001, 1.490691], [4.365386, 1.079036, 0.0], [-1.404099, 10.910251, 0.0], [0.022258, 4.915608, 1.490691], [2.939029, 7.073679, 1.490691]]}, "structure_after_relaxing_A": {"symbols": ["O", "O", "O", "O", "O", "O", "O", "O", "O", "O", "O", "O", "In", "Al", "Al", "Al", "Al", "Al", "Ga", "Ga"], "cell": [[5.814, 0.0, 0.0], [-2.852713, 11.989287, 0.0], [0.0, 0.0, 2.980549]], "positions": [[0.136912, 1.708419, -0.0], [2.727932, 1.853996, -0.0], [0.155899, 6.115288, 0.0], [2.92821, 6.218225, 0.0], [0.154953, 9.956041, -0.0], [2.757014, 10.097172, -0.0], [4.275337, 0.010252, 1.490275], [1.448412, 3.761769, 1.490275], [4.407421, 3.992816, 1.490275], [-1.152419, 8.050408, 1.490275], [1.357797, 8.217633, 1.490275], [-1.386594, 11.818339, 1.490275], [2.977721, 4.065164, -0.0], [0.015732, 8.020772, 0.0], [1.303389, 1.71291, 1.490275], [1.555059, 10.143707, 1.490275], [4.324781, 0.966265, -0.0], [-1.436947, 10.866381, -0.0], [0.070853, 5.03334, 1.490275], [2.991406, 7.283974, 1.490275]]}}], "superlattice": {"thicknesses_A": {"β-Al₀.₅In₀.₂₅Ga₁.₂₅O₃": 10.7, "β-Al₁.₂₅In₀.₂₅Ga₀.₅O₃": 10.4}, "atoms_held": [2, 5, 9, 12, 16, 19, 22, 25, 29, 32, 36, 39, 44, 47, 50, 53, 58, 61, 64, 67, 71, 74, 78, 81, 85, 88, 93, 96, 100, 103, 107, 110, 113, 116, 121, 124, 127, 130, 135, 138], "structure_before_relaxing_A": {"symbols": ["O", "O", "O", "O", "O", "O", "O", "O", "O", "O", "O", "O", "O", "O", "O", "O", "O", "O", "O", "O", "O", "O", "O", "O", "O", "O", "O", "O", "O", "O", "O", "O", "O", "O", "O", "O", "O", "O", "O", "O", "O", "O", "In", "In", "In", "In", "Ga", "Ga", "Ga", "Al", "Al", "Al", "Al", "Al", "Al", "Al", "Ga", "Ga", "Ga", "Ga", "Ga", "Ga", "Ga", "Ga", "Ga", "Ga", "Ga", "Ga", "Ga", "Ga", "O", "O", "O", "O", "O", "O", "O", "O", "O", "O", "O", "O", "O", "O", "O", "O", "O", "O", "O", "O", "O", "O", "O", "O", "O", "O", "O", "O", "O", "O", "O", "O", "O", "O", "O", "O", "O", "O", "O", "O", "O", "O", "In", "In", "In", "Al", "Al", "Al", "Al", "Al", "Al", "Al", "Al", "Al", "Al", "Al", "Al", "Al", "Al", "Al", "Al", "Al", "Al", "Ga", "Ga", "Ga", "Ga", "Ga", "Ga", "Ga"], "cell": [[5.814, 0.0, 0.0], [-2.852713, 11.989287, 0.0], [0.0, 0.0, 21.092614]], "positions": [[0.172324, 1.80546, 0.0], [0.172324, 1.80546, 3.045912], [0.172324, 1.80546, 6.091824], [0.172324, 1.80546, 9.137736], [2.689821, 1.903911, 3.045912], [2.689821, 1.903911, 6.091824], [2.689821, 1.903911, 9.137736], [0.147799, 6.020946, 0.0], [0.147799, 6.020946, 3.045912], [0.147799, 6.020946, 6.091824], [0.147799, 6.020946, 9.137736], [2.925461, 6.211402, 3.045912], [2.925461, 6.211402, 6.091824], [2.925461, 6.211402, 9.137736], [0.210551, 9.965958, 0.0], [0.210551, 9.965958, 3.045912], [0.210551, 9.965958, 6.091824], [0.210551, 9.965958, 9.137736], [2.737432, 10.048423, 3.045912], [2.737432, 10.048423, 6.091824], [2.737432, 10.048423, 9.137736], [1.443328, 11.948, 1.522956], [1.443328, 11.948, 4.568868], [1.443328, 11.948, 7.61478], [1.470456, 3.772472, 1.522956], [1.470456, 3.772472, 4.568868], [1.470456, 3.772472, 7.61478], [1.470456, 3.772472, 10.660692], [4.379164, 3.9762, 1.522956], [4.379164, 3.9762, 4.568868], [4.379164, 3.9762, 7.61478], [-1.200866, 8.04563, 1.522956], [-1.200866, 8.04563, 4.568868], [-1.200866, 8.04563, 7.61478], [-1.200866, 8.04563, 10.660692], [1.384068, 8.200569, 1.522956], [1.384068, 8.200569, 4.568868], [1.384068, 8.200569, 7.61478], [-1.391651, 11.920697, 1.522956], [-1.391651, 11.920697, 4.568868], [-1.391651, 11.920697, 7.61478], [-1.391651, 11.920697, 10.660692], [2.981441, 4.074478, 0.0], [2.981441, 4.074478, 3.045912], [2.981441, 4.074478, 6.091824], [2.981441, 4.074478, 9.137736], [-0.000497, 7.982445, 3.045912], [-0.000497, 7.982445, 6.091824], [-0.000497, 7.982445, 9.137736], [1.304822, 1.783593, 1.522956], [1.304822, 1.783593, 4.568868], [1.304822, 1.783593, 7.61478], [1.573304, 10.115586, 1.522956], [1.573304, 10.115586, 4.568868], [1.573304, 10.115586, 7.61478], [1.573304, 10.115586, 10.660692], [4.331467, 0.992159, 0.0], [4.331467, 0.992159, 3.045912], [4.331467, 0.992159, 6.091824], [4.331467, 0.992159, 9.137736], [-1.431858, 10.891404, 3.045912], [-1.431858, 10.891404, 6.091824], [-1.431858, 10.891404, 9.137736], [0.059233, 4.983225, 1.522956], [0.059233, 4.983225, 4.568868], [0.059233, 4.983225, 7.61478], [2.974358, 7.239599, 1.522956], [2.974358, 7.239599, 4.568868], [2.974358, 7.239599, 7.61478], [2.974358, 7.239599, 10.660692], [0.136912, 1.708419, 12.150966], [0.136912, 1.708419, 15.131515], [0.136912, 1.708419, 18.112064], [2.727932, 1.853996, 12.150966], [2.727932, 1.853996, 15.131515], [2.727932, 1.853996, 18.112064], [2.727932, 1.853996, -0.0], [0.155899, 6.115288, 12.150966], [0.155899, 6.115288, 15.131515], [0.155899, 6.115288, 18.112064], [2.92821, 6.218225, 12.150966], [2.92821, 6.218225, 15.131515], [2.92821, 6.218225, 18.112064], [2.92821, 6.218225, -0.0], [0.154953, 9.956041, 12.150966], [0.154953, 9.956041, 15.131515], [0.154953, 9.956041, 18.112064], [2.757014, 10.097172, 12.150966], [2.757014, 10.097172, 15.131515], [2.757014, 10.097172, 18.112064], [2.757014, 10.097172, -0.0], [4.275337, 0.010252, 10.660692], [4.275337, 0.010252, 13.641241], [4.275337, 0.010252, 16.62179], [4.275337, 0.010252, 19.602339], [1.448412, 3.761769, 13.641241], [1.448412, 3.761769, 16.62179], [1.448412, 3.761769, 19.602339], [4.407421, 3.992816, 10.660692], [4.407421, 3.992816, 13.641241], [4.407421, 3.992816, 16.62179], [4.407421, 3.992816, 19.602339], [-1.152419, 8.050408, 13.641241], [-1.152419, 8.050408, 16.62179], [-1.152419, 8.050408, 19.602339], [1.357797, 8.217633, 10.660692], [1.357797, 8.217633, 13.641241], [1.357797, 8.217633, 16.62179], [1.357797, 8.217633, 19.602339], [-1.386594, 11.818339, 13.641241], [-1.386594, 11.818339, 16.62179], [-1.386594, 11.818339, 19.602339], [2.977721, 4.065164, 12.150966], [2.977721, 4.065164, 15.131515], [2.977721, 4.065164, 18.112064], [0.015732, 8.020772, 12.150966], [0.015732, 8.020772, 15.131515], [0.015732, 8.020772, 18.112064], [0.015732, 8.020772, -0.0], [1.303389, 1.71291, 10.660692], [1.303389, 1.71291, 13.641241], [1.303389, 1.71291, 16.62179], [1.303389, 1.71291, 19.602339], [1.555059, 10.143707, 13.641241], [1.555059, 10.143707, 16.62179], [1.555059, 10.143707, 19.602339], [4.324781, 0.966265, 12.150966], [4.324781, 0.966265, 15.131515], [4.324781, 0.966265, 18.112064], [-1.436947, 10.866381, 12.150966], [-1.436947, 10.866381, 15.131515], [-1.436947, 10.866381, 18.112064], [-1.436947, 10.866381, -0.0], [0.070853, 5.03334, 10.660692], [0.070853, 5.03334, 13.641241], [0.070853, 5.03334, 16.62179], [0.070853, 5.03334, 19.602339], [2.991406, 7.283974, 13.641241], [2.991406, 7.283974, 16.62179], [2.991406, 7.283974, 19.602339]]}, "structure_after_relaxing_A": {"symbols": ["O", "O", "O", "O", "O", "O", "O", "O", "O", "O", "O", "O", "O", "O", "O", "O", "O", "O", "O", "O", "O", "O", "O", "O", "O", "O", "O", "O", "O", "O", "O", "O", "O", "O", "O", "O", "O", "O", "O", "O", "O", "O", "In", "In", "In", "In", "Ga", "Ga", "Ga", "Al", "Al", "Al", "Al", "Al", "Al", "Al", "Ga", "Ga", "Ga", "Ga", "Ga", "Ga", "Ga", "Ga", "Ga", "Ga", "Ga", "Ga", "Ga", "Ga", "O", "O", "O", "O", "O", "O", "O", "O", "O", "O", "O", "O", "O", "O", "O", "O", "O", "O", "O", "O", "O", "O", "O", "O", "O", "O", "O", "O", "O", "O", "O", "O", "O", "O", "O", "O", "O", "O", "O", "O", "O", "O", "In", "In", "In", "Al", "Al", "Al", "Al", "Al", "Al", "Al", "Al", "Al", "Al", "Al", "Al", "Al", "Al", "Al", "Al", "Al", "Al", "Ga", "Ga", "Ga", "Ga", "Ga", "Ga", "Ga"], "cell": [[5.814, 0.0, 0.0], [-2.852713, 11.989287, 0.0], [0.0, 0.0, 21.092614]], "positions": [[0.174549, 1.781466, 0.016151], [0.179052, 1.785641, 3.042385], [0.172324, 1.80546, 6.091824], [0.175155, 1.776847, 9.137755], [2.687313, 1.901395, 3.038514], [2.689821, 1.903911, 6.091824], [2.683263, 1.895315, 9.137355], [0.152566, 6.105087, 0.029379], [0.151915, 6.0349, 3.055401], [0.147799, 6.020946, 6.091824], [0.154397, 6.03499, 9.12429], [2.931178, 6.229214, 3.037671], [2.925461, 6.211402, 6.091824], [2.930378, 6.225453, 9.134684], [0.15135, 9.953895, 0.015236], [0.20977, 9.963826, 3.048168], [0.210551, 9.965958, 6.091824], [0.211767, 9.970158, 9.138265], [2.737982, 10.043832, 3.043127], [2.737432, 10.048423, 6.091824], [2.729947, 10.052976, 9.1401], [1.429419, 11.945368, 1.529817], [1.443328, 11.948, 4.568868], [1.44041, 11.947698, 7.616202], [1.461769, 3.784101, 1.532954], [1.470456, 3.772472, 4.568868], [1.465562, 3.770523, 7.613243], [1.458555, 3.767393, 10.650629], [4.388792, 3.992639, 1.534503], [4.379164, 3.9762, 4.568868], [4.376855, 3.974933, 7.614621], [-1.171797, 8.045952, 1.472278], [-1.200866, 8.04563, 4.568868], [-1.202079, 8.055416, 7.618331], [-1.17639, 8.047291, 10.701451], [1.372765, 8.211167, 1.468243], [1.384068, 8.200569, 4.568868], [1.382341, 8.204381, 7.617731], [-1.391044, 11.876495, 1.472212], [-1.391651, 11.920697, 4.568868], [-1.390463, 11.915427, 7.617688], [-1.389114, 11.870096, 10.700792], [2.97586, 4.08354, 0.022987], [2.978387, 4.085723, 3.045672], [2.981441, 4.074478, 6.091824], [2.971932, 4.079981, 9.13154], [-0.009649, 7.988809, 3.033308], [-0.000497, 7.982445, 6.091824], [-0.005903, 7.989179, 9.149365], [1.311983, 1.760969, 1.524947], [1.304822, 1.783593, 4.568868], [1.304502, 1.778162, 7.615719], [1.570191, 10.116691, 1.518626], [1.573304, 10.115586, 4.568868], [1.569609, 10.115081, 7.612181], [1.564209, 10.129775, 10.658918], [4.32837, 0.986886, 0.008541], [4.329711, 0.992278, 3.047728], [4.331467, 0.992159, 6.091824], [4.325083, 0.983373, 9.145321], [-1.432995, 10.897435, 3.034673], [-1.431858, 10.891404, 6.091824], [-1.435775, 10.890276, 9.143807], [0.061669, 5.016957, 1.519237], [0.059233, 4.983225, 4.568868], [0.055358, 4.984984, 7.61336], [2.98489, 7.268059, 1.521267], [2.974358, 7.239599, 4.568868], [2.973734, 7.246982, 7.609624], [2.982095, 7.263193, 10.650906], [0.132467, 1.736311, 12.150535], [0.136912, 1.708419, 15.131515], [0.138639, 1.718038, 18.114951], [2.734437, 1.864796, 12.149826], [2.727932, 1.853996, 15.131515], [2.730973, 1.861571, 18.119321], [2.684167, 1.898594, 0.016747], [0.150986, 6.102386, 12.13799], [0.155899, 6.115288, 15.131515], [0.154296, 6.113864, 18.116254], [2.923538, 6.205091, 12.147828], [2.92821, 6.218225, 15.131515], [2.928364, 6.224038, 18.117701], [2.925727, 6.219143, 0.018359], [0.152827, 9.95263, 12.151715], [0.154953, 9.956041, 15.131515], [0.151697, 9.949401, 18.114968], [2.764945, 10.093076, 12.152938], [2.757014, 10.097172, 15.131515], [2.763154, 10.086949, 18.113145], [2.763975, 10.100652, 0.014914], [4.284706, -0.016772, 10.696166], [4.27827, 0.011783, 13.642121], [4.275337, 0.010252, 16.62179], [4.274956, -0.01867, 19.558262], [1.452722, 3.763233, 13.639131], [1.448412, 3.761769, 16.62179], [1.455162, 3.781586, 19.60491], [4.392771, 3.986366, 10.631245], [4.409273, 3.995504, 13.640374], [4.407421, 3.992816, 16.62179], [4.403278, 4.002668, 19.619701], [-1.150773, 8.041196, 13.645202], [-1.152419, 8.050408, 16.62179], [-1.14639, 8.038072, 19.608029], [1.371528, 8.210108, 10.704082], [1.358787, 8.213603, 13.644178], [1.357797, 8.217633, 16.62179], [1.360414, 8.213683, 19.610757], [-1.387195, 11.824507, 13.644209], [-1.386594, 11.818339, 16.62179], [-1.390069, 11.83014, 19.609646], [2.985944, 4.061489, 12.144078], [2.977721, 4.065164, 15.131515], [2.981039, 4.074111, 18.117817], [0.019916, 8.015206, 12.163249], [0.015732, 8.020772, 15.131515], [0.013322, 8.019571, 18.111698], [0.018413, 8.017232, 0.002926], [1.303089, 1.74881, 10.656856], [1.302938, 1.719184, 13.640859], [1.303389, 1.71291, 16.62179], [1.311215, 1.730866, 19.602337], [1.558529, 10.144008, 13.639475], [1.555059, 10.143707, 16.62179], [1.562545, 10.131445, 19.60943], [4.328976, 0.974905, 12.157389], [4.324781, 0.966265, 15.131515], [4.327289, 0.974596, 18.102895], [-1.433486, 10.868403, 12.156608], [-1.436947, 10.866381, 15.131515], [-1.435792, 10.869293, 18.11849], [-1.432093, 10.87639, 0.010363], [0.064547, 5.009779, 10.653449], [0.07479, 5.033012, 13.63997], [0.070853, 5.03334, 16.62179], [0.070067, 5.039776, 19.614526], [2.992287, 7.277745, 13.636208], [2.991406, 7.283974, 16.62179], [2.994926, 7.281582, 19.614909]]}}, "run_times": ["r²SCAN relaxation of a strained layer in the DFT code, 2 runs (20 atoms): 45 to 59 s each on 16 vCPUs (AMD EPYC, Intel Xeon).", "r²SCAN bands and permittivity of a strained layer in the DFT code, 2 runs (20 atoms): 66 to 126 s each on 16 vCPUs (AMD EPYC).", "r²SCAN, HSE06, dielectric-dependent hybrid and spin–orbit levels of a strained layer in the DFT code, 2 runs (20 atoms): 110 to 173 s each on 16 vCPUs (AMD EPYC, Intel Xeon).", "r²SCAN relaxation of the superlattice (140 atoms): 110 s on 16 vCPUs (Intel Xeon)."]}